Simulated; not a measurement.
{"formula": "TiSbS2", "space_group": "R-3m", "property": "orbital make-up of the electronic states", "method": {"name": "r²SCAN, with Löwdin's projections of the states", "program": "our DFT code", "known_error": "In our tests on 61 crystals, our DFT code and VASP agreed within 0.05 eV on a centre and 1 point on a share nine times in ten, but another choice of orbitals often changes a share by 10 to 60% of itself, and typically moves a centre by 0.1 eV, or by 0.3 for an early metal's d and 0.7 for a metal's p."}, "notes": ["Our DFT code projects the states on free atoms' orbitals, made orthogonal by Löwdin's method, and our own script averages over energy, so counts and shares are approximate.", "A shell's centre is the mean energy of the middle 80% of its filled states, over all its element's atoms, and its marks are the means around their 10% and 90% points. Its count includes its share of the bonds, so a formally empty shell has one too.", "Energies are from the Fermi level, and states are counted down to −17 eV. A shell may have gaps between its marks, so its centre is a mean and needn't be a level. Weight in a distant band can pull a mark far out, and the centre too.", "Densities of states are of both spins, and are converged to about 5%, except beside narrow peaks and in dips. Those at the Fermi level are averaged over about 0.1 eV, so beside a steep edge they take in its tail.", "The rest of the states lies in shells that aren't named, such as most elements' outer s, or in no orbital, as between the atoms. Most metals' empty p shells aren't projected on, so their neighbours' counts and shares take in part of that weight.", "These states are calculated without spin–orbit coupling, which would split Sb 5p."], "structure": {"cell": {"a": 3.398, "c": 25.157}, "sites": [["Ti", "3a", 0, 0, 0], ["Sb", "3b", 0, 0, 0.5], ["S", "6c", 0, 0, 0.3905]], "relaxed_in": "r²SCAN", "starting_structure": "a calculated one from the Alexandria database"}, "values": {"filled_shells": {"Ti 3d": {"electrons_per_atom": 2.8, "centre_eV": -3.21, "lower_mark_eV": null, "upper_mark_eV": -0.2}, "Sb 5s": {"electrons_per_atom": 1.9, "centre_eV": -8.98, "lower_mark_eV": -11.7, "upper_mark_eV": -3.0}, "Sb 5p": {"electrons_per_atom": 2.8, "centre_eV": -3.4, "lower_mark_eV": null, "upper_mark_eV": -0.5}, "S 3p": {"electrons_per_atom": 4.6, "centre_eV": -4.11, "lower_mark_eV": -6.1, "upper_mark_eV": -2.3}}, "states_at_the_fermi_level_per_eV_per_atom": 0.49, "mean_states_per_eV_per_atom_in_ranges_from_the_fermi_level": {"−1.5 to 0 eV": 0.31, "−0.3 to 0 eV": 0.51, "0 to 0.3 eV": 0.49, "0 to 1.5 eV": 0.78}, "shares_at_the_fermi_level_percent": {"Ti 3d": 59, "Sb 5p": 22, "S 3p": 12, "Sb 5s": 2, "the rest": 6}, "states_at_the_fermi_level_per_eV_per_atom_of_its_element": {"Ti 3d": 1.15, "Sb 5s": 0.045, "Sb 5p": 0.43, "S 3p": 0.11}}, "ground_state": {"method": "r²SCAN", "program": "our DFT code", "energy_above_hull_meV_per_atom": 100, "magnetic_order": "none"}, "notes_on_the_results": {"notes": ["Part of Ti 3d lies far down, among the s bands, which pull its lower mark down to −8.3 eV, so that isn't given as a value.", "Part of Sb 5p lies far down, among the s bands, which pull its lower mark down to −8.6 eV, so that isn't given as a value.", "Within 1.5 eV of the Fermi level the density of states, per eV and atom and averaged over about 0.1 eV, is highest (1.11) at +1.25 eV. Within 1.5 eV of the Fermi level it is lowest (0.14) at −0.95 eV."]}, "run_times": {"this_property": ["Our DFT code, r²SCAN single point with density of states (4 atoms, 12×12×12 k-mesh, 22×22×22 k-mesh for the density of states): 12 s on 16 vCPUs (AMD EPYC)."]}}